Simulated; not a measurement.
{"material": "amorphous Si₀.₅Zr₀.₅O₁.₄₅N₀.₃₆ on InAs", "family": "amorphous insulators on silicon, germanium and other cubic channels", "design": {"channel": "InAs", "host": "Zr", "guest": "Si", "share": 0.5, "nitrogen": 0.2}, "what": "one cell of amorphous Si₀.₅Zr₀.₅O₁.₄₅N₀.₃₆", "formula": "Zr19N14O55Si19", "method": "Quenched from the melt with the learned potential PET-MAD, which also gave the vibrations, and relaxed with its cell in r²SCAN (our DFT code). The gap with vibrations is from one snapshot, so its difference from the gap at rest is noisy. A gap is at Γ. It passes over one filled level for every 20 anions, and up to as many empty ones that are spread over fewer than ten atoms. The optical permittivity is from r²SCAN in VASP.", "check_against_measurements": {"summary": "This method failed its check, against internal photoemission from one group on 12 channels and photoemission from seven groups on silicon. Between channels, a change in the insulator's conduction edge over the channel's valence edge was 0.68 eV off (root mean square), where 0.5 was allowed and predicting no change gives 0.70. A change of insulator was 0.69 eV off for electrons, against 0.64, and 0.87 for holes, against 0.92. Without silica, both were about twice as far off as predicting no change. Against internal photoemission, the conduction edges of insulators other than silica lay 0.5 eV too low on silicon, on average, and 0.5 eV too high on germanium. Barriers for holes were 0.7 eV too high on average, and Al₂O₃'s and HfO₂'s on silicon 0.9 to 2.3 eV too high. Nine of the alloy channels weren't compared, SiGe among them. The channel's gap, which the barrier for electrons subtracts, is unchecked, as are the density, the permittivity and the bonds.", "properties": {}}, "caveats": ["By our own rule, a cell is partly crystallised if its cations' strongest Bragg peak is over half a perfect crystal's. Glassy ones have 0.15 to 0.4 of it, and some lie between.", "The hybrid's gaps of these glasses can miss those of real films by about 2 eV either way. Silica's is 9.9 eV against a measured 8.9 (Afanas'ev and Stesmans, 2000)."], "quench_ps": 13.8, "partly_crystallised": false, "density_g_cm3": 3.739, "optical_permittivity_zz": 3.642, "gap_ev": {"r2scan": 3.742, "hse06": 4.705, "dielectric_dependent_pbe0": 5.686, "dielectric_dependent_pbe0_with_vibrations": 5.326}, "cations": {"Si": {"anions_around": 4.0, "median_bond_angstrom": 1.662}, "Zr": {"anions_around": 5.737, "median_bond_angstrom": 2.121}}, "largest_force_left_ev_angstrom": 0.037, "structure_from_learned_potential": {"lattice_angstrom": [[11.297, 0.0, 0.0], [0.0, 11.297, 0.0], [0.0, 0.0, 11.297]], "sites_fractional": [["O", 0.8262, 0.4837, 0.9725], ["O", 0.4695, 0.6863, 0.002], ["O", 0.0769, 0.6505, 0.0658], ["O", 0.154, 0.9502, 0.4627], ["N", 0.4007, 0.8902, 0.5769], ["O", 0.3368, 0.0516, 0.3369], ["Zr", 0.533, 0.0937, 0.3105], ["Zr", 0.4093, 0.5646, 0.8918], ["Zr", 0.6447, 0.6434, 0.6729], ["O", 0.6416, 0.1906, 0.2144], ["Si", 0.0266, 0.1607, 0.1748], ["O", 0.3747, 0.3727, 0.9341], ["N", 0.9194, 0.9061, 0.0223], ["Zr", 0.95, 0.2995, 0.9312], ["Zr", 0.0871, 0.3863, 0.3678], ["O", 0.4416, 0.1183, 0.64], ["Si", 0.9259, 0.7769, 0.7141], ["O", 0.2966, 0.5432, 0.0763], ["O", 0.676, 0.4645, 0.3041], ["O", 0.802, 0.8826, 0.4497], ["Si", 0.913, 0.2465, 0.5269], ["Si", 0.3876, 0.8194, 0.7139], ["Si", 0.6545, 0.9284, 0.1213], ["O", 0.8965, 0.3391, 0.4182], ["N", 0.0122, 0.5623, 0.4221], ["N", 0.1072, 0.2329, 0.819], ["Si", 0.9019, 0.9345, 0.1707], ["O", 0.8849, 0.9114, 0.7472], ["O", 0.4771, 0.241, 0.395], ["N", 0.9967, 0.8744, 0.2772], ["Si", 0.7063, 0.4997, 0.8916], ["O", 0.631, 0.8104, 0.619], ["O", 0.4255, 0.9283, 0.8018], ["O", 0.4664, 0.7038, 0.7499], ["Zr", 0.9655, 0.9425, 0.4594], ["N", 0.5484, 0.1931, 0.9874], ["Si", 0.6092, 0.6947, 0.0174], ["N", 0.067, 0.1886, 0.0371], ["O", 0.1227, 0.9723, 0.8597], ["Si", 0.7508, 0.8052, 0.3406], ["N", 0.5922, 0.4429, 0.9736], ["O", 0.4182, 0.4415, 0.479], ["O", 0.7105, 0.0436, 0.0445], ["Zr", 0.8218, 0.5156, 0.4196], ["Zr", 0.5804, 0.9682, 0.608], ["Si", 0.3104, 0.5326, 0.2212], ["Si", 0.1748, 0.0946, 0.8197], ["O", 0.6083, 0.0312, 0.4484], ["O", 0.9377, 0.393, 0.7834], ["O", 0.2477, 0.783, 0.7188], ["Zr", 0.112, 0.6779, 0.5045], ["O", 0.6455, 0.5831, 0.5001], ["Si", 0.6699, 0.1834, 0.0748], ["Zr", 0.3089, 0.0293, 0.5342], ["O", 0.1914, 0.1049, 0.6673], ["O", 0.9119, 0.0784, 0.1964], ["O", 0.7799, 0.2786, 0.0618], ["O", 0.3013, 0.1279, 0.8863], ["N", 0.1693, 0.5077, 0.2629], ["O", 0.3031, 0.2062, 0.1502], ["O", 0.831, 0.6839, 0.3346], ["O", 0.6527, 0.6217, 0.1358], ["Zr", 0.0196, 0.6364, 0.247], ["Si", 0.1462, 0.2543, 0.6751], ["O", 0.4585, 0.4925, 0.73], ["O", 0.3927, 0.6368, 0.2786], ["O", 0.1853, 0.8707, 0.1032], ["O", 0.2644, 0.329, 0.654], ["Zr", 0.4841, 0.0951, 0.8305], ["O", 0.025, 0.2829, 0.245], ["Si", 0.8295, 0.4089, 0.692], ["Zr", 0.4346, 0.3541, 0.6404], ["O", 0.4016, 0.4197, 0.2502], ["O", 0.1134, 0.4201, 0.9936], ["Zr", 0.0722, 0.8374, 0.9655], ["O", 0.5327, 0.9665, 0.1806], ["N", 0.2476, 0.2771, 0.3789], ["O", 0.0526, 0.285, 0.5689], ["O", 0.8164, 0.2755, 0.6278], ["Zr", 0.8088, 0.998, 0.8785], ["O", 0.8654, 0.1546, 0.8714], ["N", 0.2294, 0.6043, 0.878], ["Si", 0.5145, 0.3257, 0.9266], ["O", 0.6467, 0.834, 0.0137], ["Zr", 0.2257, 0.2674, 0.9974], ["O", 0.1588, 0.588, 0.6451], ["O", 0.8613, 0.498, 0.5859], ["O", 0.6125, 0.766, 0.3459], ["O", 0.1341, 0.0882, 0.2533], ["O", 0.9924, 0.7948, 0.5777], ["Zr", 0.5593, 0.6016, 0.333], ["Si", 0.3848, 0.3475, 0.375], ["Zr", 0.7468, 0.4511, 0.1361], ["Si", 0.257, 0.1652, 0.2785], ["O", 0.9237, 0.1087, 0.494], ["Si", 0.1671, 0.5539, 0.005], ["N", 0.0333, 0.7308, 0.8086], ["O", 0.812, 0.6948, 0.7019], ["O", 0.6709, 0.6443, 0.8939], ["O", 0.1699, 0.7314, 0.3421], ["O", 0.5172, 0.2754, 0.7863], ["O", 0.8972, 0.5007, 0.2168], ["Si", 0.163, 0.6709, 0.7636], ["O", 0.6473, 0.0283, 0.7777], ["Zr", 0.1811, 0.8952, 0.2723], ["N", 0.7052, 0.464, 0.7495], ["N", 0.7636, 0.8906, 0.2158]]}, "structure_after_r2scan": {"lattice_angstrom": [[11.225, 0.234, -0.373], [0.234, 11.598, -0.099], [-0.373, -0.099, 11.424]], "sites_fractional": [["O", 0.8222, 0.4365, 0.9645], ["O", 0.4743, 0.6816, 0.9732], ["O", 0.0732, 0.6394, 0.071], ["O", 0.1563, 0.9577, 0.465], ["N", 0.388, 0.8798, 0.6027], ["O", 0.3255, 0.0257, 0.3246], ["Zr", 0.5248, 0.0416, 0.306], ["Zr", 0.3968, 0.5438, 0.9047], ["Zr", 0.6778, 0.6538, 0.6473], ["O", 0.6558, 0.1198, 0.2378], ["Si", 0.0223, 0.1694, 0.1649], ["O", 0.3716, 0.366, 0.9493], ["N", 0.9275, 0.9229, 0.0195], ["Zr", 0.9603, 0.313, 0.9128], ["Zr", 0.0877, 0.3783, 0.3696], ["O", 0.4316, 0.1149, 0.672], ["Si", 0.9382, 0.7991, 0.7164], ["O", 0.2945, 0.5369, 0.0885], ["O", 0.6717, 0.4816, 0.292], ["O", 0.7978, 0.9145, 0.4293], ["Si", 0.9061, 0.2603, 0.5153], ["Si", 0.4165, 0.805, 0.7316], ["Si", 0.6518, 0.9241, 0.0995], ["O", 0.8917, 0.3541, 0.4117], ["N", 0.0115, 0.5543, 0.4246], ["N", 0.11, 0.2345, 0.811], ["Si", 0.9003, 0.9531, 0.1643], ["O", 0.8902, 0.9288, 0.7529], ["O", 0.463, 0.2016, 0.3235], ["N", 0.9912, 0.9098, 0.2837], ["Si", 0.7011, 0.4878, 0.8861], ["O", 0.6652, 0.8218, 0.5983], ["O", 0.4747, 0.9157, 0.8065], ["O", 0.5181, 0.7026, 0.7197], ["Zr", 0.9651, 0.9627, 0.4582], ["N", 0.5352, 0.1944, 0.0163], ["Si", 0.6138, 0.6938, 0.0057], ["N", 0.0658, 0.1973, 0.0322], ["O", 0.1247, 0.9864, 0.8586], ["Si", 0.7563, 0.825, 0.3263], ["N", 0.5887, 0.443, 0.9711], ["O", 0.454, 0.359, 0.4955], ["O", 0.7, 0.0414, 0.0324], ["Zr", 0.82, 0.5292, 0.4068], ["Zr", 0.5746, 0.9542, 0.6352], ["Si", 0.3094, 0.5226, 0.2332], ["Si", 0.1785, 0.0979, 0.811], ["O", 0.5163, 0.0223, 0.4802], ["O", 0.9394, 0.4058, 0.7648], ["O", 0.3002, 0.7597, 0.7899], ["Zr", 0.0934, 0.6841, 0.5043], ["O", 0.6488, 0.6134, 0.4696], ["Si", 0.6582, 0.1681, 0.1065], ["Zr", 0.3233, 0.0226, 0.5365], ["O", 0.1905, 0.1059, 0.6625], ["O", 0.9033, 0.096, 0.173], ["O", 0.7398, 0.2801, 0.1186], ["O", 0.3061, 0.1208, 0.8873], ["N", 0.1689, 0.5005, 0.271], ["O", 0.2969, 0.1928, 0.1497], ["O", 0.8311, 0.7003, 0.3362], ["O", 0.6447, 0.6351, 0.1354], ["Zr", 0.0254, 0.6202, 0.242], ["Si", 0.1455, 0.252, 0.6699], ["O", 0.4231, 0.4876, 0.7443], ["O", 0.3917, 0.6292, 0.2833], ["O", 0.1851, 0.8635, 0.1148], ["O", 0.2585, 0.3251, 0.649], ["Zr", 0.49, 0.0909, 0.8486], ["O", 0.0183, 0.2875, 0.2415], ["Si", 0.8194, 0.4204, 0.6808], ["Zr", 0.432, 0.3402, 0.6652], ["O", 0.3966, 0.4117, 0.2711], ["O", 0.1133, 0.414, 0.0], ["Zr", 0.0827, 0.8594, 0.9654], ["O", 0.5229, 0.9507, 0.1491], ["N", 0.2497, 0.2619, 0.3785], ["O", 0.0487, 0.2869, 0.5616], ["O", 0.8106, 0.2935, 0.6105], ["Zr", 0.8184, 0.0214, 0.881], ["O", 0.8542, 0.1812, 0.8783], ["N", 0.2135, 0.5805, 0.8816], ["Si", 0.5138, 0.3201, 0.9474], ["O", 0.6474, 0.8278, 0.9963], ["Zr", 0.2282, 0.2577, 0.0019], ["O", 0.1832, 0.6262, 0.6435], ["O", 0.8294, 0.5179, 0.5811], ["O", 0.6118, 0.8044, 0.3264], ["O", 0.1287, 0.0916, 0.2438], ["O", 0.9858, 0.8123, 0.5775], ["Zr", 0.5688, 0.6379, 0.3059], ["Si", 0.393, 0.3142, 0.372], ["Zr", 0.7363, 0.4502, 0.1328], ["Si", 0.2592, 0.1517, 0.2761], ["O", 0.9137, 0.1261, 0.4814], ["Si", 0.1616, 0.545, 0.009], ["N", 0.0576, 0.7576, 0.8068], ["O", 0.8355, 0.7074, 0.7149], ["O", 0.6989, 0.6277, 0.9144], ["O", 0.147, 0.7336, 0.3474], ["O", 0.5233, 0.2681, 0.8109], ["O", 0.8899, 0.5092, 0.213], ["Si", 0.1814, 0.6786, 0.777], ["O", 0.6557, 0.0399, 0.7835], ["Zr", 0.1721, 0.8989, 0.2828], ["N", 0.6941, 0.4699, 0.7412], ["N", 0.7686, 0.8929, 0.1958]]}, "run_times": ["r²SCAN and HSE06 on the channel's crystal in our DFT code (8 atoms): 52 s on 16 vCPUs (AMD EPYC).", "melt, quench and vibrations of the glass with PET-MAD, 6 runs (107 atoms): 1,983 to 2,077 s each on 4 vCPUs (AMD EPYC).", "r²SCAN relaxation of the glass in our DFT code, 6 runs (107 atoms): 164 to 730 s each on 16 vCPUs (AMD EPYC, Intel Xeon).", "levels of the glass in our DFT code, once with HSE06 and twice with dielectric-dependent PBE0, 6 runs (107 atoms): 337 to 569 s each on 16 vCPUs (Intel Xeon).", "melt and quench of the insulator on the channel with PET-MAD, 10 runs (268 atoms): 1,039 to 1,784 s each on 16 vCPUs (AMD EPYC).", "r²SCAN relaxation of the stack in our DFT code, 10 runs (268 atoms): 367 to 1,084 s each on 16 vCPUs (AMD EPYC, Intel Xeon)."]}